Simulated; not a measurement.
{"property": "adsorption energy", "adsorbate": "aniline", "adsorbate_name": "aniline", "adsorbate_formula": "C6H7N", "surface": "bare Mo(110)", "series": ["Adsorption of ammonia and the primary amines, RNH2, on bare Mo(110), changing the group R", "Adsorption of substituted benzenes on bare Mo(110), changing the substituent", "Adsorption of aniline on the close-packed faces of bare metals, changing the metal", "Adsorption of aniline on the metals, nitrides and oxides that meet in selective deposition, changing the surface"], "definition": "The energy of the slab with one adsorbate, less those of the relaxed clean slab and the free adsorbate, so that a negative one means binding. It has no zero-point, thermal or spin–orbit term.", "method": "Plane-wave PAW DFT, with a dipole correction and Gaussian smearing of 0.2 eV, extrapolated to none. r²SCAN+rVV10 relaxed the slabs at a cutoff of 570 eV with a Γ-centred 3×3 mesh. rev-vdW-DF2 and vdW-DF2 each relaxed the lowest structure and its references again, with no search of its own (so a looser form may be lower in it) and with the slab scaled to its own lattice, at 510 eV (570 for vdW-DF2). The free adsorbate is in a box, at Γ with 0.01 eV of smearing, relaxed from a conformer that the learned potential OrbMol chose. The DFT code's cutoffs are the middle of a smooth edge, and its single points have its search for lower electronic states. The slab's runs have no spin.", "slab": "The slab was cut from the bulk crystal, with 4 atomic layers. The lowest 2 are held at the bulk's places. Its cell has 64 Mo, and one adsorbate on one side, which is 0.89 per nm².", "search": "The learned potential PET-MAD with D3 and another learned potential proposed poses from 240 starts and 64 further moves. DFT took a few steps in 10 trials, and went on to relax 3. The search was for the whole molecule, and didn't look for its reactions, whose products may lie much lower. Starts were put in contact, so a barrier may lie between the gas and a structure here.", "known_errors": "Against 16 measured energies of NH₃ and small organic molecules on Cu, Ag, Au and Pt, r²SCAN+rVV10 failed our check. It missed them by 0.22 eV on average (31% of their mean), always binding too strongly, and changes between like cases by 0.22 eV (42%). The other methods' errors in the energies were 11% in rev-vdW-DF2, 34% in vdW-DF2 and 55% in RPBE (4 cases). Against the RPA on its own structures, on Cu, Ru, Mo and TiN, r²SCAN+rVV10 bound molecules more strongly by 0.42 eV on average (44%, in 38 cases), and atoms and radicals by 0.45 eV (12%, in 17). rev-vdW-DF2 did so by 21% and 13%. In 70 random cases, two searches that were at least as thorough as this one differed by over 0.05 eV in five (by up to 1.2 eV, or about 50%), and in a sixth only one of them found a minimum with the molecule whole. So a lower structure is missed in a few per cent or more. In 25 cases, 1.3 to 2 times the area moved the energy by 0.02 eV on average (1%), and 0.19 at most. On ten metallic faces two more held layers moved CO's and O's energies by 0.06 eV on average (2%), and by 0.13 at most.", "adsorption_energy_eV": {"r²SCAN+rVV10": -3.47, "rev-vdW-DF2": -3.16, "vdW-DF2": -1.31}, "agreement": "The 3 functionals agree on the sign. They span 2.16 eV, or 62% of r²SCAN+rVV10's value.", "log10_of_the_desorption_rate_per_s": {"about": "Only an estimate, which takes the binding energy for the barrier. Its prefactor of 1e16 per second is assumed, and could be off by two or three powers of ten. Each 0.1 eV of error in the energy is about another, and r²SCAN+rVV10 mostly binds too strongly, so the true rate is probably higher, and may lie outside the range. A reaction may come first.", "150 °C": {"r²SCAN+rVV10": -25, "range_over_the_functionals": [-25, 0]}, "300 °C": {"r²SCAN+rVV10": -15, "range_over_the_functionals": [-15, 4]}}, "in_r²SCAN+rVV10": {"geometry": {"about": "A bond here is a distance within 0.4 Å of the sum of two covalent radii, or 0.3 Å with H.", "binding": "5 of its C are each bonded to 1 Mo of the surface; its N is bonded to 1 Mo of the surface; 1 of its C is bonded to 2 Mo of the surface.", "bonds_to_the_surface": {"adsorbate C (which had bonds to 2 C and 1 H) to surface Mo": {"ang": [2.2, 2.2, 2.22, 2.48, 2.54, 2.58], "bond_index_ICOBI": [0.42, 0.46, 0.42, 0.24, 0.21, 0.18]}, "adsorbate N (which had bonds to 1 C and 2 H) to surface Mo": {"ang": [2.3], "bond_index_ICOBI": [0.32]}, "adsorbate C (which had bonds to 2 C and 1 N) to surface Mo": {"ang": [2.52], "bond_index_ICOBI": [0.18]}}, "height_of_its_lowest_C_over_the_outermost_Mo_ang": 1.98, "its_most_changed_bonds_free_and_adsorbed_ang": {"C–C": [[1.386, 1.462], [1.39, 1.459], [1.386, 1.45], [1.399, 1.451]], "C–N": [[1.39, 1.436]], "C–H": [[1.084, 1.105], [1.084, 1.086], [1.085, 1.086], [1.082, 1.083]]}, "largest_move_in_the_slab_but_for_H_ang": {"Mo": 0.12}, "shortest_distance_to_its_periodic_images_ang": 5.67}, "parts_of_the_energy_eV": {"straining_the_slab": 0.28, "straining_the_adsorbate": 1.61, "between_its_periodic_images_without_the_slab": 0.01, "joining_the_two_in_those_shapes": -5.37}, "rVV10's_term_within_the_whole_eV": -0.77, "bader_charges_e": {"net_on_the_adsorbate's_atoms": -0.97, "at_its_closest_bonds_before_and_after": {"adsorbate N (which had bonds to 1 C and 2 H)": [-1.15, -1.16], "adsorbate C (which had bonds to 2 C and 1 N)": [0.42, 0.19], "adsorbate C (which had bonds to 2 C and 1 H)": [-0.02, -0.18], "surface Mo": [-0.07, 0.28]}}, "dipole_of_the_free_adsorbate_debye": 1.7, "work_function_clean_and_covered_eV": [4.74, 3.56], "d_band_centre_of_the_clean_site_from_the_fermi_level_eV": {"Mo": -0.22}, "other_relaxed_structures": [{"binding": "6 of its C are each bonded to 1 Mo of the surface; its N is bonded to 1 Mo of the surface.", "closest_bonds": ["adsorbate C (which had bonds to 2 C and 1 H) to surface Mo, 2.17 Å", "adsorbate C (which had bonds to 2 C and 1 H) to surface Mo, 2.23 Å"], "energy_from_the_same_zero_eV": -3.35}], "structure": {"about": "In Å, from the slab's nearest atom, with z along the outward normal.", "cell_ang": [[10.891, 0.0, 0.0], [-3.63, 10.268, 0.0], [0.0, 0.0, 28.0]], "adsorbate": ["N 1.03 -2.05 2.30", "C 1.18 -0.63 2.14", "C 2.51 -0.06 2.25", "C 2.62 1.38 2.24", "C 1.48 2.23 2.23", "C 0.18 1.62 1.95", "C 0.00 0.19 2.19", "H 0.17 -2.30 2.77", "H 1.82 -2.48 2.76", "H 3.27 -0.64 2.76", "H 3.56 1.80 2.60", "H 1.52 3.20 2.70", "H -0.69 2.23 2.23", "H -0.90 -0.19 2.66"], "nearest_atoms_of_the_slab": ["Mo 0.00 0.00 0.00", "Mo 2.79 -0.03 0.06", "Mo 1.84 2.52 0.05", "Mo 0.95 -2.58 0.06", "Mo -0.96 2.58 -0.03", "Mo 4.57 2.54 -0.05", "Mo -2.73 -0.03 -0.05", "Mo 3.68 -2.61 -0.07", "Mo 0.92 5.12 -0.05", "Mo -1.82 -2.60 -0.07", "Mo 5.49 -0.04 -0.06", "Mo -3.61 2.54 -0.04", "Mo -1.80 5.11 -0.05"]}}, "as_the_other_functionals_relaxed_it": {"rev-vdW-DF2": {"lattice_longer_by_percent": 0.1, "bond_from_its_C_to_Mo_ang": 2.21}, "vdW-DF2": {"lattice_longer_by_percent": 2.7, "binding": "5 of its C are each bonded to 1 Mo of the surface; its N is bonded to 1 Mo of the surface.", "bond_from_its_C_to_Mo_ang": 2.35}}, "orbital_levels_from_the_vacuum_eV": {"about": "An empty level within 1.2 eV of the vacuum is left out.", "r²SCAN+rVV10": {"free_adsorbate": {"highest_filled": -5.13}}}, "runs_below": "They are those on the slab with its adsorbate, and any that ran out of memory. The references' had like inputs, and are left out with their warnings. The first steps were stopped after six on purpose, which the DFT code can call a failure.", "run_times": ["relaxations with a learned potential, and not DFT (78 atoms): 32 s on one shared H100.", "search for poses with the learned potential PET-MAD-S 1.6.0 and D3 (78 atoms): 606 s on 16 vCPUs (AMD EPYC).", "r²SCAN+rVV10 first steps from several poses in the DFT code, 3 runs (78 atoms): 824 to 1,688 s each on 8 vCPUs (AMD EPYC).", "r²SCAN+rVV10 relaxation, 3 runs (78 atoms): 139 to 843 s each on 8 vCPUs (AMD EPYC).", "run in the DFT code that needed more memory, 2 runs: 310 to 394 s each on 8 vCPUs (AMD EPYC).", "r²SCAN+rVV10 single point (78 atoms): 316 s on 16 vCPUs (AMD EPYC).", "r²SCAN+rVV10 single point (78 atoms): 403 s on 8 vCPUs (AMD EPYC).", "rev-vdW-DF2 relaxation (78 atoms): 296 s on 8 vCPUs (AMD EPYC).", "rev-vdW-DF2 single point (78 atoms): 83 s on 8 vCPUs (AMD EPYC).", "vdW-DF2 relaxation (78 atoms): 388 s on 8 vCPUs (AMD EPYC).", "vdW-DF2 single point (78 atoms): 60 s on 16 vCPUs (AMD EPYC)."]}